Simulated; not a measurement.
{"formula": "Y3Mg3IrPdCu", "space_group": "P-6", "property": "orbital make-up of the electronic states", "method": {"name": "r²SCAN, with Löwdin's projections of the states", "program": "our DFT code", "known_error": "In our tests on 61 crystals, our DFT code and VASP agreed within 0.05 eV on a centre and 1 point on a share nine times in ten, but another choice of orbitals often changes a share by 10 to 60% of itself, and typically moves a centre by 0.1 eV, or by 0.3 for an early metal's d and 0.7 for a metal's p."}, "notes": ["Our DFT code projects the states on free atoms' orbitals, made orthogonal by Löwdin's method, and our own script averages over energy, so counts and shares are approximate.", "A shell's centre is the mean energy of the middle 80% of its filled states, over all its element's atoms, and its marks are the means around their 10% and 90% points. Its count includes its share of the bonds, so a formally empty shell has one too.", "Energies are from the Fermi level, and states are counted down to −12 eV, or −17 for Y 4d. A shell may have gaps between its marks, so its centre is a mean and needn't be a level. Weight in a distant band can pull a mark far out, and the centre too.", "Densities of states are of both spins, and are converged to about 5%, except beside narrow peaks and in dips. Those at the Fermi level are averaged over about 0.1 eV, so beside a steep edge they take in its tail.", "The rest of the states lies in shells that aren't named, such as most elements' outer s, or in no orbital, as between the atoms. Most metals' empty p shells aren't projected on, so their neighbours' counts and shares take in part of that weight.", "The d shell of Y is wide enough to take in part of the neighbours' states, so its weight in the filled states and at the Fermi level can be too high.", "These states are calculated without spin–orbit coupling, which would split Ir 5d."], "structure": {"cell": {"a": 7.451, "c": 3.95}, "sites": [["Y", "3j", 0.0747, 0.3193, 0], ["Mg", "3k", 0.4224, 0.3335, 0.5], ["Ir", "1b", 0, 0, 0.5], ["Pd", "1d", "1/3", "2/3", 0.5], ["Cu", "1e", "2/3", "1/3", 0]], "relaxed_in": "r²SCAN", "starting_structure": "a calculated one from the Open Quantum Materials Database"}, "values": {"filled_shells": {"Y 4d": {"electrons_per_atom": 2.2, "centre_eV": -2.16, "lower_mark_eV": -4.0, "upper_mark_eV": -0.2}, "Ir 5d": {"electrons_per_atom": 8.3, "centre_eV": -2.58, "lower_mark_eV": -3.4, "upper_mark_eV": -1.6}, "Pd 4d": {"electrons_per_atom": 9.4, "centre_eV": -3.31, "lower_mark_eV": -3.8, "upper_mark_eV": -2.5}, "Cu 3d": {"electrons_per_atom": 9.8, "centre_eV": -3.26, "lower_mark_eV": -3.6, "upper_mark_eV": -2.9}}, "states_at_the_fermi_level_per_eV_per_atom": 0.73, "mean_states_per_eV_per_atom_in_ranges_from_the_fermi_level": {"−1.5 to 0 eV": 0.45, "−0.3 to 0 eV": 0.63, "0 to 0.3 eV": 0.76, "0 to 1.5 eV": 0.59}, "shares_at_the_fermi_level_percent": {"Y 4d": 57, "Ir 5d": 5, "Pd 4d": 2, "Cu 3d": 1, "the rest": 35}, "states_at_the_fermi_level_per_eV_per_atom_of_its_element": {"Y 4d": 1.25, "Ir 5d": 0.31, "Pd 4d": 0.14, "Cu 3d": 0.094}}, "ground_state": {"method": "r²SCAN", "program": "our DFT code", "energy_above_hull_meV_per_atom": 0, "magnetic_order": "none"}, "notes_on_the_results": {"notes": ["Within 1.5 eV of the Fermi level the density of states, per eV and atom and averaged over about 0.1 eV, is highest (0.79) at +0.20 eV. It stays above half of that from −0.68 to +1.13 eV. Within 1.5 eV of the Fermi level it is lowest (0.23) at −0.85 eV."]}, "run_times": {"this_property": ["Our DFT code, r²SCAN single point with density of states (9 atoms, 324 k-points, 1,700-point k-mesh for the density of states): 28 s on 16 vCPUs (AMD EPYC)."]}}